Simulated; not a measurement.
{"formula": "Sr2CuO2Br", "space_group": "R-3m", "property": "point defect", "of": {"defect": "La on Sr's site"}, "method": {"name": "HSE06 supercell at one k-point, with the atoms held where r²SCAN left them after a search in PBEsol, and corrected for its size", "program": "VASP 6.6.1, with our DFT code for the band gap and the permittivities, and pydefect 0.10.1 for the correction"}, "notes": ["Charges from +1 to −1 were calculated, in a supercell of 48 atoms whose images lie 10.7 Å apart. There, at one mean-value k-point, away from Γ, VASP relaxed ten defect structures with PBEsol, and then, with r²SCAN, the best at each charge that the defect held. A relaxation stops, often at its first step in the second functional, once it is predicted to gain under 4 meV more in the first or 8 meV in the second, and that gain is counted. One that runs out of steps may have up to 50 meV left. The size correction (after Kumagai and Oba) uses a static permittivity of 7.4.", "Where La has a partly filled d or f shell, its levels are less sure, since its structures and spins come from semilocal functionals, and a hybrid too can misplace such a shell.", "This La has its usual valence at a charge of +1, so at −1 the last electrons may be trapped on the host's atoms beside it. Only the nearest neighbours are listed, so longer bonds may be left out.", "The remaining notes are on the crystal's structure and ground state.", "r²SCAN puts Cu's and Ag's filled d levels too high, so such a compound's gap is typically 0.8 to 1.5 eV too narrow, and can close."], "caution": "Some of these results are doubtful; see the notes after them.", "structure": {"cell": {"a": 4.043, "c": 28.322}, "sites": [["Sr", "6c", 0, 0, 0.2475], ["Cu", "3a", 0, 0, 0], ["O", "6c", 0, 0, 0.0633], ["Br", "3b", 0, 0, 0.5]], "relaxed_in": "r²SCAN", "starting_structure": "a measured one from the Crystallography Open Database"}, "values": {"host_band_gap_eV": 4.18, "stable_charges": null, "transition_levels": [{"charges": "+1/-1", "above_valence_band_eV": null, "below_conduction_band_eV": null}]}, "ground_state": {"method": "r²SCAN", "program": "our DFT code", "energy_above_hull_meV_per_atom": 0, "magnetic_order": "none"}, "notes_on_the_results": {"notes": ["VASP then ran HSE06 on two of the defect's structures and on the perfect cell, with the atoms held. Those are the states that were stable in r²SCAN or might become so, with any other spin that lay lowest in PBEsol but that neither of the two could hold, and the hybrid hasn't tested any other charge. The valence-band top is the perfect cell's highest level, moved by r²SCAN's step from its k-point to the true top, and the gap of 4.2 eV is HSE06's by our DFT code.", "As the Fermi level rises through the gap, the defect's charge seems to go from +1 to −1. (+1/−1) isn't settled: at a charge of 0, the search for a trapped electron found only one that has at most a quarter of its orbital on any one atom, and whose depth this method can't give. Such a carrier can still be a small polaron that one atom shares with its neighbours. By r²SCAN or r²SCAN+rVV10, with the self-interaction taken out, most that we examined had over two thirds of their orbital on seven atoms. Whatever that state's energy, the charges +1 and −1 cross 3.87 eV above the valence-band top and 0.31 eV below the conduction-band bottom, so the donor level is at least that deep. The charge of −1 may not be stable at all, since the state at a charge of 0 may lie lower.", "Counting from the valence-band top, the study from r²SCAN's energies, in the same gap, has (+1/−1) unsettled at 3.79 eV. Not all of that study's levels are settled.", "At a charge of +1, it has 3 O at 2.29 Å and 3 Br at 3.28 Å, where Sr had 3 O at 2.42 Å and 3 Br at 3.27 Å. At a charge of −1, it has 3 O at 2.32 Å and 1 Br at 3.47 Å, where Sr had 3 O at 2.42 Å and 3 Br at 3.27 Å (of which 2 Br are now 3.49 Å away), and lies 0.3 Å off the site.", "HSE06 often makes so wide a gap too narrow, by a few tenths of an eV or, in the widest, by over 2 eV, so levels may lie further from one edge or both than is given, and one just inside the true gap may be missed."], "on_the_method": {"known_error": "Twenty donors' levels were 0.13 eV from measured ones on average, but the eight deeper than 0.1 eV were 0.3 off and the worst 1.2."}}, "run_times": {"this_property": ["Our DFT code, r²SCAN single point (6 atoms, 100 k-points): 4 s on 4 vCPUs (AMD EPYC).", "Our DFT code, HSE06 single point with band energies (6 atoms, 100 k-points, bands at 1 k-point): 21 s on 16 vCPUs (AMD EPYC).", "Our DFT code, r²SCAN single point with band energies (6 atoms, 144 k-points, bands at 4 k-points): 4 s on 4 vCPUs (AMD EPYC).", "Our DFT code, r²SCAN DFPT Γ-point phonons, permittivity and Born charges with their ground state (6 atoms, 121 k-points, further k-points of its own for the field's response): 15 s on 16 vCPUs (AMD EPYC).", "pydefect, finite-size charge corrections, 15 runs: 2 to 3 s each on 4 vCPUs, summing to 37 s.", "Its runs, timed or not, include those on the perfect crystal, and the semilocal search for the defect's structures."]}}